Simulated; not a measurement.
{"formula": "Ni4ZnN", "space_group": "C2/c", "property": "electric field gradients and quadrupole couplings", "method": {"name": "r²SCAN", "program": "our DFT code", "known_error": "In our tests on 74 crystals, 83 quadrupole couplings of various elements lay typically 10% from the measured ones, and within 25% four times in five, though small ones can be far off."}, "notes": ["The gradients are for atoms at rest. Vzz is the tensor's principal value of largest size. A coupling is the size of eQVzz/h, for the isotope's tabulated quadrupole moment Q (Stone, IAEA, INDC(NDS)-0833, 2021). A site's number counts its element's sites in the structure's order."], "caution": "Some of these results are doubtful; see the notes after them.", "structure": {"cell": {"a": 11.394, "b": 4.541, "c": 4.996, "beta": 105.88}, "sites": [["Ni", "8f", 0.0951, 0.0922, 0.9407], ["Ni", "8f", 0.1956, 0.4208, 0.6532], ["Zn", "4e", 0, 0.3906, 0.25], ["N", "4c", 0.25, 0.25, 0]], "relaxed_in": "r²SCAN", "starting_structure": "a calculated one from the Alexandria database"}, "values": {"sites": {"Ni1": {"Vzz_1e21_V_per_m2": 3.59, "asymmetry": 0.36, "isotope": "61Ni", "quadrupole_coupling_size_MHz": 14.1, "highest_NQR_line_MHz": 7.18}, "Ni2": {"Vzz_1e21_V_per_m2": 5.56, "asymmetry": 0.39, "isotope": "61Ni", "quadrupole_coupling_size_MHz": 21.8, "highest_NQR_line_MHz": 11.2}, "Zn": {"Vzz_1e21_V_per_m2": 2.5, "asymmetry": 0.52, "isotope": "67Zn", "quadrupole_coupling_size_MHz": 7.39, "highest_NQR_line_MHz": 2.11}, "N": {"Vzz_1e21_V_per_m2": -0.99, "asymmetry": 0.99, "isotope": "14N", "quadrupole_coupling_size_MHz": 0.49, "highest_NQR_line_MHz": 0.489}}}, "ground_state": {"method": "r²SCAN", "program": "our DFT code", "energy_above_hull_meV_per_atom": 60, "magnetic_order": "none"}, "notes_on_the_results": {"notes": ["By Löwdin's projections, N's p orbital along the axis of Vzz holds 1.47 electrons, and the two across it 1.43 each on average. These counts move charge from anions to cations, so they compare only between sites with like neighbours, and to about 0.03 electron. In our tests an imbalance of under 0.2 electron followed the gradient poorly.", "The gradient at Ni1 and Ni2 is less sure than the known error says. In our repeats of gradients over 0.3 × 10²¹ V/m² that passed our other checks, our DFT code's and VASP's sizes differed by over a quarter at 17 of 48 sites of Ni and 12 of 44 of Ir, against 4% of all others.", "At Ni1, Ni2 and Zn, a coarser mesh of k-points may change the gradient by up to a quarter, or by 0.04 × 10²¹ V/m² where it is small.", "Where the asymmetry is near 1, Vzz's sign and axis say little."]}, "run_times": {"this_property": ["Our DFT code, r²SCAN single point with electric field gradients, 2 runs (12 atoms): 17 s (768 k-points) and 38 s (1,620 k-points) on 16 vCPUs.", "Our DFT code, r²SCAN single point (12 atoms, 768 k-points): 26 s on 16 vCPUs (AMD EPYC).", "Together these used 22 vCPU-minutes."]}}